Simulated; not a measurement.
{"formula": "Ag2HgGeTe3S", "space_group": "Cm", "property": "Seebeck coefficient against doping and temperature", "of": {"carriers": "holes"}, "method": {"name": "Boltzmann equation at a constant relaxation time, on HSE06's bands with spin–orbit coupling, as our own script fitted them to its levels and r²SCAN's", "program": "The DFT code and BoltzTraP2 26.3.1", "known_error": "In our tests on 16 doped crystals with gaps under 1 eV in r²SCAN, it missed 66 measured coefficients by 20 μV/K in the median, and nine in ten by under 70."}, "notes": ["BoltzTraP2 interpolated the bands from 366 k-points that symmetry leaves distinct, and misses further points near the edges by about 2 meV.", "The undoped values hang on the gap, and the coefficient above all on the assumption that electrons and holes have the same relaxation time. At 300 and 600 K they hold only for a perfect crystal, since a real one's defects can outnumber so few carriers. At 300 K the coefficient can be tens of μV/K off, since the sums count no state over 18 kT from the Fermi level.", "Each mass is that of one parabolic band with as many holes and the same conductivity or Seebeck coefficient. Those are of the holes alone, and count the undoped crystal's own among them.", "The values without an axis are for grains of all orientations side by side. In so low a symmetry the axes are the conductivity's principal ones, which are found anew at each doping and temperature.", "While one sign of carrier conducts, the coefficient depends on how the relaxation time changes with energy, and not on its length. The second set of values has scattering in proportion to the density of states, which in doped crystals missed measurements by more, nearly always falling short, and sometimes had the wrong sign.", "Doping only moves the Fermi level in the static crystal's bands, which is crude at 10²¹ per cm³. Phonon drag and polarons are left out, and whether the crystal can be so doped or so heated isn't calculated.", "The remaining notes are on the crystal's structure and ground state.", "r²SCAN+rVV10 puts Cu's and Ag's filled d levels too high, so such a compound's gap is typically 0.6 to 1.1 eV too narrow, and can close."], "caution": "Some of these results are doubtful; see the notes after them.", "structure": {"cell": {"a": 8.753, "b": 8.765, "c": 7.413, "beta": 125.43}, "sites": [["Ag", "4b", 0, 0.217, 0], ["Hg", "2a", 0.4256, 0, 0.5103], ["Ge", "2a", 0.9636, 0, 0.5453], ["Te", "2a", 0.3332, 0, 0.8138], ["Te", "4b", 0.3771, 0.2689, 0.2792], ["S", "2a", 0.8436, 0, 0.7389]], "relaxed_in": "r²SCAN+rVV10", "starting_structure": "a calculated one from the Open Quantum Materials Database"}, "values": {"net_doping_per_cm3": [1e+18, 1e+19, 1e+20, 1e+21], "seebeck_coefficient_microvolt_per_K": {"300 K": [356, 182, 94, 46], "600 K": [512, 326, 181, 86], "900 K": [169, 414, 250, 117]}, "seebeck_coefficient_with_scattering_by_density_of_states_microvolt_per_K": {"300 K": [272, 97, 12, 12], "600 K": [380, 198, 55, 22], "900 K": [-178, 247, 109, 34]}, "seebeck_coefficient_by_axis_microvolt_per_K": {"best conducting": {"300 K": [355, 179, 88, 43], "600 K": [503, 316, 172, 77], "900 K": [165, 402, 238, 104]}, "second": {"300 K": [348, 174, 91, 48], "600 K": [503, 317, 176, 92], "900 K": [232, 412, 247, 125]}, "third": {"300 K": [391, 217, 118, 49], "600 K": [557, 371, 212, 94], "900 K": [92, 449, 281, 127]}}, "conductivity_over_relaxation_time_1e18_per_ohm_m_s": {"300 K": [0.084, 0.75, 5.1, 35], "600 K": [0.058, 0.56, 4.7, 34], "900 K": [0.089, 0.46, 4.1, 32]}, "conductivity_over_relaxation_time_by_axis_1e18_per_ohm_m_s": {"best conducting": {"300 K": [0.13, 1.1, 7.4, 46], "600 K": [0.086, 0.82, 6.6, 43], "900 K": [0.12, 0.63, 5.6, 39]}, "second": {"300 K": [0.096, 0.83, 5.2, 35], "600 K": [0.062, 0.59, 4.7, 34], "900 K": [0.082, 0.46, 4.1, 32]}, "third": {"300 K": [0.029, 0.28, 2.8, 25], "600 K": [0.028, 0.28, 2.8, 25], "900 K": [0.061, 0.27, 2.7, 24]}}, "undoped_seebeck_coefficient_microvolt_per_K": {"300 K": -357, "600 K": -269, "900 K": -219}, "undoped_seebeck_coefficient_with_scattering_by_density_of_states_microvolt_per_K": {"300 K": -809, "600 K": -466, "900 K": -327}, "undoped_seebeck_coefficient_by_axis_microvolt_per_K": {"best conducting": {"300 K": -290, "600 K": -245, "900 K": -220}, "second": {"300 K": -341, "600 K": -267, "900 K": -250}, "third": {"300 K": -546, "600 K": -319, "900 K": -178}}, "undoped_conductivity_over_relaxation_time_1e18_per_ohm_m_s": {"300 K": 4e-06, "600 K": 0.0057, "900 K": 0.095}, "undoped_conductivity_over_relaxation_time_by_axis_1e18_per_ohm_m_s": {"best conducting": {"300 K": 5.7e-06, "600 K": 0.0079, "900 K": 0.13}, "second": {"300 K": 4.1e-06, "600 K": 0.0054, "900 K": 0.086}, "third": {"300 K": 2.4e-06, "600 K": 0.0038, "900 K": 0.068}}, "undoped_carriers_of_each_sign_per_cm3": {"300 K": 16000000000000.0, "600 K": 2.8e+16, "900 K": 5.7e+17}, "fermi_level_below_the_valence_band_top_eV": {"300 K": [-0.04, 0.03, 0.15, 0.36], "600 K": [-0.16, -0.04, 0.11, 0.34], "900 K": [-0.3, -0.14, 0.05, 0.32]}, "conductivity_mass_in_electron_masses": {"300 K": [0.34, 0.38, 0.55, 0.8], "600 K": [0.48, 0.5, 0.6, 0.83], "900 K": [0.62, 0.63, 0.68, 0.89]}, "seebeck_mass_in_electron_masses": {"300 K": [0.34, 0.38, 0.72, 1.5], "600 K": [0.59, 0.62, 0.88, 1.5], "900 K": [0.89, 0.91, 1.1, 1.5]}, "highest_power_factor_over_relaxation_time_1e10_W_per_m_K2_s": {"300 K": 7.6, "600 K": 25, "900 K": 44}, "doping_at_that_power_factor_per_cm3": {"300 K": 7e+20, "600 K": 8e+20, "900 K": 8e+20}, "seebeck_coefficient_at_that_power_factor_microvolt_per_K": {"300 K": 54, "600 K": 95, "900 K": 127}, "with_a_coefficient_of_at_least_100_microvolt_per_K": {"highest_power_factor_over_relaxation_time_1e10_W_per_m_K2_s": {"300 K": 4.0, "600 K": 25}, "doping_at_that_power_factor_per_cm3": {"300 K": 7e+19, "600 K": 7e+20}, "seebeck_coefficient_at_that_power_factor_microvolt_per_K": {"300 K": 101, "600 K": 101}}, "gap_of_these_bands_eV": 0.62}, "ground_state": {"method": "r²SCAN+rVV10", "program": "dft", "energy_above_hull_meV_per_atom": 37, "magnetic_order": "none"}, "notes_on_the_results": {"notes": ["The bands are r²SCAN's, corrected by a fit to HSE06's own levels at 50 k-points. Near the edges the fit misses a point that is left out of it by about 7 meV, on average.", "The bands have a gap of 0.62 eV, against a gap of 0.27 eV in r²SCAN with spin–orbit coupling. HSE06 was made self-consistent on a thin k-mesh, which can widen a narrow gap by about 0.05 eV.", "Within 0.3 eV of their top, the valence bands have maxima at Γ (one valley), at a point near k = (0.97, 0, −0.43) (2 valleys, with one spin, 0.15 eV lower), at the zone-boundary point k = (1, 0, −0.5) (one valley, with one spin, 0.18 eV lower) and at a point near k = (0, 0.08, 0) (2 valleys, with one spin, 0.23 eV lower). Here k is in the reciprocal axes of the conventional cell. Valleys with a barrier of under 15 meV between them count as one. Where the coupling parts the spins, a valley that is named for a point may lie beside it.", "The undoped crystal's own electrons and holes change the coefficient by 10 μV/K or more up to 10¹⁹ per cm³ at 900 K, and the second set's often at heavier doping and lower temperature too. Those values hang on the gap, and on giving electrons and holes the same relaxation time.", "The highest power factor is sought among the dopings of 10¹⁷ to 10²¹ per cm³ that give the coefficient the carriers' own sign, and leave the Fermi level within 0.5 eV of the gap. At 300 and 600 K its coefficient is under 100 μV/K in size, so the carriers' own conduction of heat would leave a poor thermoelectric."]}, "run_times": {"this_property": ["r²SCAN single point, 2 runs (8 atoms): 8 s (36 k-points) and 23 s (180 k-points) on 4 vCPUs (AMD EPYC).", "r²SCAN single point with band energies (8 atoms, 100 k-points, bands at 171 k-points): 14 s on 16 vCPUs (AMD EPYC).", "r²SCAN single point with band energies (8 atoms, 100 k-points, bands at 23 k-points): 23 s on 4 vCPUs (AMD EPYC).", "r²SCAN+SOC single point with band energies, 9 runs (8 atoms, 75 k-points): from 18 s (bands at 7 k-points) to 72 s (bands at 93 k-points) on 16 vCPUs (AMD EPYC), summing to 5.8 min.", "Gaussian-process model of a hybrid's correction to the bands, 4 runs: 2 s each on 4 vCPUs (Intel Xeon), summing to 8 s.", "HSE06+SOC single point with band energies, 3 runs (8 atoms, 16 k-points, light settings): from 4.2 min (bands at 12 k-points) to 5.1 min (bands at 18 k-points) on 16 vCPUs (AMD EPYC), summing to 14 min.", "BoltzTraP2, band interpolation and Boltzmann transport (8 atoms, 10 bands, 366 irreducible k-points): 20 s on 4 vCPUs (Intel Xeon).", "BoltzTraP2, band interpolation and search for valleys (8 atoms, 10 bands, 366 irreducible k-points): 18 s on 4 vCPUs (Intel Xeon).", "Together these used 5.3 vCPU-hours."]}}